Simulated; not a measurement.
{"formula": "YAtBr2", "space_group": "C2/m", "property": "relaxed structure and formation energy", "method": {"name": "r²SCAN+rVV10", "program": "our DFT code", "known_error": "On layered crystals in our tests, it missed measured formation enthalpies by 0.08 eV per atom and volumes by 1.9% on average."}, "notes": ["The values with spin–orbit coupling rest on a further run, with no atom moved. All the others leave it out. In our tests on six compounds, our DFT code and VASP differed by 0.01 eV per atom on average in the coupling's effect on the formation energy.", "The hull is built from a list of measured and predicted phases of these elements, in the same method. Most of those were relaxed by a learned potential and then loosely by DFT, which in a few left the potential's cell as it was.", "Our list of phases has no other structure of this formula, so none was compared.", "Nearly all the compounds of At from which the hull is built are copies of like elements' compounds, so a missing competing phase is likelier than usual.", "Spin–orbit coupling, left out unless a result names it, is strong in At. In our r²SCAN tests it raised four astatides' formation energies by 0.2 eV per At atom, lowered KAtF₄'s by as much, and narrowed the astatides' gaps by up to 0.9 eV.", "Astatine has no stable isotope, so this crystal is radioactive.", "The gap of a halide in r²SCAN+rVV10 is typically 25 to 35% too narrow, by our tests.", "With spin–orbit coupling a gap in r²SCAN+rVV10 is usually too narrow, so it needn't be nearer the real one than the gap without."], "values": {"formation_energy_eV_per_atom": -1.861, "energy_above_hull_meV_per_atom": 5, "band_gap_eV": 3.24, "gap_is_direct": false, "least_direct_gap_eV": 3.42, "density_g_per_cm3": 4.96, "volume_Å3_per_atom": 38.42, "magnetic_order": "none", "formation_energy_with_spin_orbit_eV_per_atom": -1.806, "band_gap_with_spin_orbit_eV": 2.58, "least_direct_gap_with_spin_orbit_eV": 2.86, "dimensions_of_bonding": 2, "is_polar": false, "nearest_neighbours_Å": {"Y–Br": 2.79, "Y–At": 3.11}, "neighbours": {"Y": "4 Br (2 at 2.79 and 2 at 2.80 Å) and 2 At at 3.11 Å [YBr₄At₂ octahedron, angles 85 to 94°]", "At": "2 Y at 3.11 Å (90° apart)", "Br": "2 Y at 2.79 and 2.80 Å (95° apart)"}, "lowest_mixture_of_other_formulas": [{"formula": "YBr3", "space_group": "C2/m", "share_of_atoms": 0.667, "formation_energy_eV_per_atom": -2.13, "structure_is_from": "the Materials Project"}, {"formula": "YAt3", "space_group": "R-3", "share_of_atoms": 0.333, "formation_energy_eV_per_atom": -1.338, "structure_is_by_analogy": true}], "energy_above_that_mixture_meV_per_atom": 5}, "structure": {"cell": {"a": 7.04, "b": 13.097, "c": 6.859, "beta": 103.57}, "sites": [["Y", "4g", 0, 0.1683, 0], ["At", "4i", 0.2311, 0, 0.2778], ["Br", "8j", 0.2702, 0.1828, 0.7612]], "relaxed_in": "r²SCAN+rVV10", "before_relaxation": {"source": "a guess, made by putting other elements into another crystal's structure, with its cell estimated from like compounds, by learned potentials and a fit to DFT's volumes", "space_group": "C2/m", "cell": {"a": 7.299, "b": 13.141, "c": 7.302, "beta": 108.39}, "sites": [["Y", "4g", 0, 0.1745, 0], ["At", "4i", 0.2441, 0, 0.2725], ["Br", "8j", 0.2432, 0.183, 0.7678]]}}, "notes_on_the_results": {"notes": ["DFT reaches this structure both by itself and after a learned potential has taken the relaxation's first steps. No distortion of lower symmetry was looked for, except any that an order of spins or orbitals brings, so the crystal may be unstable against one.", "Through its 4 Br, Y shares edges with 2 Y. That count leaves out At.", "The strongest bonds, judged by their lengths, form layers, and the shortest contact between those is Br–Br at 3.94 Å.", "The formation energy is relative to hcp Y (ferromagnetic in r²SCAN+rVV10, unlike the real metal; the moments lower that metal by about 40 meV per Y atom), solid At₂ (a calculated form, as the solid has never been made) and solid Br₂.", "The relaxed crystal is itself among the listed phases, one built by analogy with a form of YIBr₂.", "No moments survive from a start with parallel spins.", "The band gap is indirect, from Γ to the zone-boundary point k = (0, 1, 0). The least direct gap lies at a point near k = (0.13, 1, −0.14). Here k is in the reciprocal axes of the conventional cell."]}, "run_times": {"relaxation_and_ground_state": ["The learned potential PET-MAD, first guess at the structure, which DFT may not use (8 atoms): 13 s on 4 vCPUs (AMD EPYC).", "Our DFT code, r²SCAN+rVV10 single point, 3 runs (8 atoms): from 28 s (3×3×3 k-mesh) to 66 s (30 k-points, spin-polarised) on 4 vCPUs (Intel Xeon), summing to 2.7 min.", "Our DFT code, r²SCAN+rVV10 relaxation, 3 runs (8 atoms): from 3.0 min (3×3×3 k-mesh, 7 steps) to 11 min (30 k-points, 27 steps) on 4 vCPUs (Intel Xeon), summing to 18 min.", "Our DFT code, r²SCAN+rVV10 relaxation (8 atoms, 135 k-points, 2 steps): 22 s on 16 vCPUs (Intel Xeon).", "Our DFT code, r²SCAN+rVV10 single point with band energies (8 atoms, 36 k-points, bands at 79 k-points): 15 s on 16 vCPUs (Intel Xeon).", "Our DFT code, r²SCAN+rVV10 single point with band energies (8 atoms, 36 k-points, bands at 21 k-points): 36 s on 4 vCPUs (Intel Xeon).", "Our DFT code, r²SCAN+rVV10+SOC single point with band energies, 2 runs (8 atoms, 3×3×3 k-mesh): 31 s (bands at 11 k-points) and 3.4 min (with a search for the band edges over many further k-points) on 16 vCPUs (Intel Xeon).", "Together these used 2.6 vCPU-hours."]}}